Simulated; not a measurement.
{"formula": "NaYPuBr6", "space_group": "P-31c", "property": "relaxed structure and formation energy", "method": {"name": "r²SCAN+U (U = 1 eV on Pu)", "program": "dft", "known_error": "On 18 oxides and halides of Np and Pu in our tests, each left out of the fit of its elements' energies, it missed measured formation enthalpies by 0.04 eV per atom on average, but, partly against estimated enthalpies, it put some halides 0.05 to 0.27 too low."}, "notes": ["A learned potential took the relaxation's first steps, and DFT finished it. No distortion of lower symmetry was looked for, except any that an order of spins or orbitals brings, so the crystal may be unstable against one.", "The values with spin–orbit coupling rest on a further run, with no atom moved and the spins started along c. All the others leave it out.", "The hull is built from a list of measured and predicted phases of these elements, in the same method. Most of those were relaxed by a learned potential and then loosely by DFT, which in a few left the potential's cell as it was.", "The energies of the metals with a U, and of O₂, F₂ and Cl₂, each have a shift that is fitted to measured formation enthalpies.", "The density takes Pu's mass number as 244.", "Our list of phases has no other structure of this formula, so none was compared.", "The moments on plutonium are the spins alone, without the orbital moment, which opposes the spin and is usually as large or larger. The real moments on plutonium, and their order, may be quite different, or they may vanish. With five 5f electrons plutonium's real moment is about 1 μB at most, and with six it is zero, so a larger spin here doesn't mean a larger real moment.", "Plutonium has no stable isotope, so this crystal is radioactive.", "Its two gaps alone don't show whether spin–orbit coupling has inverted the bands.", "The formation energy isn't corrected for spin–orbit coupling.", "In our tests on NpO₂ and PuO₂, the gap in r²SCAN+U was 0.9 to 1.4 eV too narrow (against the measured gaps in McCleskey et al., J. Appl. Phys. 113, 013515, 2013).", "With spin–orbit coupling a gap in r²SCAN+U is usually too narrow, unless the bands are inverted, so it needn't be nearer the real one than the gap without.", "r²SCAN+U can choose the wrong magnetic order, or give one to a crystal that really has none."], "caution": "Some of these results are doubtful; see the notes after them.", "values": {"formation_energy_eV_per_atom": -1.984, "energy_above_hull_meV_per_atom": 1, "band_gap_eV": 0.73, "gap_is_direct": false, "least_direct_gap_eV": 0.74, "density_g_per_cm3": 4.51, "volume_Å3_per_atom": 34.16, "magnetic_order": "ferromagnetic", "kind_of_order_is_decided_in_this_method": false, "net_moment_μB_per_formula_unit": 6.0, "band_gap_with_spin_orbit_eV": 0.42, "dimensions_of_bonding": 3, "is_polar": false, "nearest_neighbours_Å": {"Y–Br": 2.81, "Pu–Br": 3.01, "Na–Br": 3.03}, "neighbours": {"Na": "6 Br at 3.03 Å [NaBr₆ octahedron, angles 86 to 94°]", "Y": "6 Br at 2.81 Å [YBr₆ octahedron]", "Pu": "6 Br at 3.01 Å [PuBr₆ octahedron, angles 82 to 94°]", "Br": "1 Y at 2.81 Å, 1 Pu at 3.01 Å and 1 Na at 3.03 Å"}, "lowest_mixture_of_other_formulas": [{"formula": "Na3YBr6", "space_group": "C2", "share_of_atoms": 0.37, "formation_energy_eV_per_atom": -1.948, "structure_is_by_analogy": true}, {"formula": "PuBr2", "space_group": "P-3m1", "share_of_atoms": 0.333, "formation_energy_eV_per_atom": -1.874, "structure_is_from": "Alexandria"}, {"formula": "YBr3", "space_group": "C2/m", "share_of_atoms": 0.296, "formation_energy_eV_per_atom": -2.159, "structure_is_from": "the Materials Project"}], "energy_above_that_mixture_meV_per_atom": 1}, "structure": {"cell": {"a": 7.394, "c": 12.985}, "sites": [["Na", "2b", 0, 0, 0], ["Y", "2c", "1/3", "2/3", 0.25], ["Pu", "2d", "2/3", "1/3", 0.25], ["Br", "12i", 0.0217, 0.3554, 0.1261]], "relaxed_in": "r²SCAN+U (U = 1 eV on Pu)", "before_relaxation": {"source": "a calculated one from the Alexandria database", "space_group": "P-31c", "cell": {"a": 7.342, "c": 13.481}, "sites": [["Na", "2b", 0, 0, 0], ["Y", "2c", "1/3", "2/3", 0.25], ["Pu", "2d", "2/3", "1/3", 0.25], ["Br", "12i", 0.0158, 0.354, 0.1286]]}}, "notes_on_the_results": {"notes": ["Through its 6 Br, Na shares corners with 6 Y and 6 Pu. Through its 6 Br, Y shares edges with 3 Pu, and corners with 6 Na. Through its 6 Br, Pu shares edges with 3 Y, and corners with 6 Na.", "The formation energy is relative to bcc Na, hcp Y (ferromagnetic in r²SCAN, unlike the real metal; the moments lower that metal by about 40 meV per Y atom), Pu's fitted energy and solid Br₂.", "The magnetic order is undecided, since the lowest states are too close to rank with confidence. The spins lie 7.4 Å or more apart and hardly couple, so they would be paramagnetic at all but the lowest temperatures.", "Occupations of the f shells' natural orbitals, out of 1 for each spin, with U = 1 eV on Pu: Pu, majority 0.99 × 4, 0.96 × 2, 0.03 and minority 0.02, 0.01 × 5, 0.00. These 5f orbitals are found without spin–orbit coupling, which would mix them, so the real states are combinations of them.", "The electrons with a U may settle in several states, and this is the lowest that a search found in this cell.", "The band gap is indirect, from Γ to M. Both edges of the gap belong to the majority spin. The least direct gap within one spin lies at M."]}, "run_times": {"relaxation_and_ground_state": ["The learned potential PET-OMat, first guess at the structure, which DFT may not use (18 atoms): 7 s on 4 vCPUs (Intel Xeon).", "r²SCAN+U single point, 6 runs (18 atoms, spin-polarised): from 30 s (12 k-points, light settings) to 1.9 min (32 k-points) on 4 vCPUs (Intel Xeon), summing to 8.6 min.", "r²SCAN+U single point, 8 runs (spin-polarised): from 34 s (18 atoms, 75 k-points) to 74 s (36 atoms, 32 k-points, light settings) on 16 vCPUs (Intel Xeon), summing to 6.8 min.", "r²SCAN+U search for the lowest filling of the orbitals, 2 runs (18 atoms, 2×2×2 k-mesh, spin-polarised, light settings): 31 to 37 s each on 4 vCPUs (Intel Xeon).", "r²SCAN+U relaxation (18 atoms, 48 k-points, spin-polarised, 6 steps): 65 s on 16 vCPUs (AMD EPYC).", "r²SCAN+U single point with band energies, 3 runs (18 atoms, spin-polarised): from 27 s (32 k-points, bands at 10 k-points) to 70 s (75 k-points, bands at 52 k-points) on 16 vCPUs (Intel Xeon), summing to 2.2 min.", "r²SCAN+U+SOC single point with band energies, 2 runs (18 atoms, 32 k-points): 5.0 min (bands at 10 k-points) and 14 min (with a search for the band edges over many further k-points) on 16 vCPUs (Intel Xeon).", "Together these used 8.5 vCPU-hours."]}}